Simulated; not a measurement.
{"formula": "Cr3C2", "space_group": "R-3c", "property": "magnetic moments under pressure", "method": {"name": "r²SCAN, from cells of slightly less and more volume with the shape and atoms relaxed, at 0 K", "program": "dft", "known_error": "In our tests of r²SCAN on three strongly magnetic metals, the net moment's fall with pressure was within 12% of the measured one in two of them, but three times too small in YFe₂, and in 29 crystals whose d ln m/d ln V was 1 or more, another meta-GGA found no magnetic order in half, and typically differed by a factor of two in the rest."}, "notes": ["r²SCAN can give V, Cr or Mn moments that are too large, or that the real metal lacks, and may then make it far too soft. In one test, on ten metals in which a third or more of the atoms were of those elements and had at least 1 μB, three bulk moduli were 24 to 43% below the measured ones, and the rest within 18%.", "The remaining notes are on the crystal's structure and ground state.", "r²SCAN puts the magnetic metals Cr, Fe and Co too low in energy beside many of their compounds, so one that has been made can seem unstable, most of all where that element is among its competing phases.", "r²SCAN can give a metal moments that are too large, or that the real one lacks, and can choose the wrong order."], "caution": "The crystal's structure or ground state is in some doubt; see the notes after the results.", "structure": {"cell": {"a": 4.958, "c": 13.79}, "sites": [["Cr", "18e", 0.3155, 0, 0.25], ["C", "12c", 0, 0, 0.156]], "relaxed_in": "r²SCAN", "starting_structure": "a calculated one from the Alexandria database"}, "values": {"log_moment_slope_with_log_volume": 2.72, "hydrostatic_bulk_modulus_GPa": 193}, "measured": ["Measured on Cr3C2 (Pnma): bulk modulus 319 GPa (polycrystal, ultrasonic interferometry)."], "ground_state": {"method": "r²SCAN", "program": "dft", "energy_above_hull_meV_per_atom": 51, "magnetic_order": "antiferromagnetic"}, "notes_on_the_results": {"notes": ["With 2% less and more volume (steps of 0.02 in ln V), and the shape and atoms relaxed, in the same magnetic order, the pressure changes by +4.04 and −3.69 GPa, which is a bulk modulus of 193 GPa. Each 1% of volume changes a by 0.35% and c by 0.30%.", "The integral of the spin density's size, which is 1.05 μB per atom, changes by −5.57% when squeezed and by +5.32% when stretched, so d ln m/d ln V is 2.72.", "The remaining notes are on the crystal's structure and ground state.", "The crystal lies 51 meV per atom above another structure of this formula, a measured one (COD 9009906) in space group Pnma.", "In its magnetic order, a distortion strains the crystal by up to 1.7% and shifts atoms by up to 0.02 Å, which is averaged out in the structure that is given."]}, "run_times": {"this_property": ["r²SCAN relaxation in a fixed cell, 7 runs (20 atoms, 450 k-points, spin-polarised): from 52 s (1 step) to 3.4 min (6 steps) on 16 vCPUs (Intel Xeon), summing to 14 min."]}}